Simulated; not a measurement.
{"formula": "CaAu5", "space_group": "F-43m", "property": "phonon-limited electrical resistivity", "method": {"name": "Harmonic phonons and their coupling to the electrons by linear response in PBEsol, with spin–orbit coupling, and then the Boltzmann equation, whose result our own script scales to the converged plasma energy", "program": "our DFT code", "known_error": "In our tests on 16 heavy metals it gave 0.6 to 1.3 times the measured resistivities, and typically 0.85 times."}, "notes": ["The mesh of phonons stands for a supercell 13 Å wide. The electrons' smearing of 0.4 eV, with which the phonons were calculated, can hide a weak charge-density wave. For the sums over the Fermi surface, the phonons and their coupling were interpolated onto a much denser mesh.", "The wire is a square one along an edge of the cubic cell, whose walls scatter every electron diffusely. Wires in other directions may differ: in our two tests on cubic metals, they gave up to 7% more in NiAl, and about twice as much in ReO₃.", "In our tests on 19 superconductors, which were without spin–orbit coupling, λ in PBEsol missed the value inferred from experiment by a factor of 1.4 on average.", "It's in PBEsol since we don't run r²SCAN's linear response with spin–orbit coupling."], "caution": "Some of these results are doubtful; see the notes after them.", "values": {"resistivity_300K_microohm_cm": 30, "resistivity_rise_300K_percent_per_K": 0.34, "resistivity_77K_microohm_cm": 7.1, "resistivity_of_8nm_wire_along_best_of_three_axes_300K_microohm_cm": 52, "current_weighted_mean_free_path_300K_nm": 6.9, "drude_lifetime_300K_fs": 8.9, "electronic_thermal_conductivity_by_wiedemann_franz_300K_W_per_m_K": 24, "plasma_energy_eV": 4.3, "root_mean_square_fermi_speed_1e6_m_per_s": 0.7, "states_of_both_spins_at_fermi_level_per_eV_per_atom": 0.27, "electron_phonon_coupling_lambda": 0.41, "transport_electron_phonon_coupling": 0.42, "phonon_energy_below_which_half_of_the_transport_coupling_lies_meV": 4.3, "phonon_energy_below_which_half_of_the_resistivity_at_77K_lies_meV": 4.3}, "structure": {"cell": {"a": 7.794}, "sites": [["Ca", "4a", 0, 0, 0], ["Au", "4c", 0.25, 0.25, 0.25], ["Au", "16e", 0.6247, 0.6247, 0.6247]], "relaxed_in": "r²SCAN", "starting_structure": "a calculated one from the Materials Project"}, "ground_state": {"method": "r²SCAN", "program": "our DFT code", "energy_above_hull_meV_per_atom": 1, "magnetic_order": "none"}, "notes_on_the_results": {"notes": ["The values aren't for the structure given, but for the one to which it relaxes again in PBEsol without spin–orbit coupling, where its volume is 2.9% smaller.", "In μΩ cm, the resistivity is 1207 times the transport coupling, λ_tr, over the square of the plasma energy in eV, times 0.99 for how fully 300 K excites the phonons, and times 1.08 for the rest: the current favours the states that scatter least, and the bands change within kT of the Fermi level. The rise with temperature and the value at 77 K are by Ziman's formula, which at 77 K lay 10 to 80% above the full Boltzmann equation in our tests.", "The mean free path isn't scaled to the converged plasma energy, and its convergence with the mesh for the Fermi surface wasn't checked. With an eighth of the points on the mesh for the Fermi surface, the resistivity comes out 1% lower, and the wire's differs by under 1%. The full mesh's density of states is within 3% of the converged one. The phonons' own mesh wasn't refined. At q = (0.5, 0.5, 0.5) in the reciprocal axes of the cell that is given, where a distortion would double the primitive cell, the phonons are merely interpolated, so an instability there could be missed.", "The remaining notes are on the crystal's structure and ground state.", "Only estimates put some other structures of this formula higher, so one may still be lower. They rest partly on a stored DFT result in VASP's r²SCAN+rVV10, shifted by a fit to the scale of our DFT code's r²SCAN, and partly on a structure that a learned potential relaxed, and DFT didn't."]}, "run_times": {"this_property": ["Our DFT code, PBEsol single point, 2 runs (6 atoms): 5 s (4×4×4 k-mesh) and 6 s (9×9×9 k-mesh) on 4 vCPUs (AMD EPYC).", "Our DFT code, PBEsol relaxation (6 atoms, 7×7×7 k-mesh, 5 steps): 12 s on 4 vCPUs (AMD EPYC).", "Our DFT code, PBEsol+SOC DFPT electron–phonon coupling with its ground state, Boltzmann resistivity and Eliashberg equations (6 atoms, 128 k-points, 16-point q-mesh, 3,456-point fine k- and q-mesh): 21 min on 60 vCPUs (Intel Xeon).", "Together these used 21 vCPU-hours."]}}